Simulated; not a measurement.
{"formula": "Sr2Pt2Ga", "space_group": "Immm", "property": "relaxed structure and formation energy", "method": {"name": "r²SCAN", "program": "our DFT code", "known_error": "On alloys and other crystals with few anions or none in our tests, it missed measured formation enthalpies by 0.05 eV per atom and volumes by 1.5% on average. Its competing phases and elements may have used any of our builds. Put on one zero, their energies agreed within 0.13 meV per atom in nine of ten, but about one magnetic run in fifty ended in another state."}, "notes": ["A learned potential took the relaxation's first steps, and DFT finished it. No distortion of lower symmetry was looked for, except any that an order of spins or orbitals brings, so the crystal may be unstable against one.", "The values with spin–orbit coupling rest on a further run, with no atom moved. All the others leave it out. In our tests on six compounds, our DFT code and VASP differed by 0.01 eV per atom on average in the coupling's effect on the formation energy.", "The hull is built from a list of measured and predicted phases of these elements, in the same method. Most of those were relaxed by a learned potential and then loosely by DFT, which in a few left the potential's cell as it was.", "In our tests the cohesive energies of 22 transition metals missed by 0.4 eV per atom on average, and a compound carries its elements' errors in proportion.", "The states at the Fermi level are averaged over about 0.1 eV.", "The formation energy is relative to fcc Sr (ferromagnetic in r²SCAN, unlike the real metal; the moments lower that metal by about 8 meV per Sr atom), fcc Pt and α-Ga."], "structure": {"cell": {"a": 4.296, "b": 5.786, "c": 9.537}, "sites": [["Sr", "4i", 0, 0, 0.3072], ["Pt", "4g", 0, 0.2462, 0], ["Ga", "2b", 0, 0.5, 0.5]], "relaxed_in": "r²SCAN", "before_relaxation": {"source": "a calculated one from the Alexandria database", "space_group": "Immm", "cell": {"a": 4.308, "b": 5.823, "c": 9.651}, "sites": [["Sr", "4i", 0, 0, 0.3065], ["Pt", "4g", 0, 0.2492, 0], ["Ga", "2b", 0, 0.5, 0.5]]}}, "values": {"formation_energy_eV_per_atom": -0.914, "energy_above_hull_meV_per_atom": 32, "cohesive_energy_eV_per_atom": 4.47, "band_gap_eV": 0.0, "states_at_fermi_level_per_eV_per_atom": 0.39, "unenhanced_sommerfeld_coefficient_mJ_per_K2_per_mol_of_atoms": 0.92, "density_g_per_cm3": 8.9, "volume_Å3_per_atom": 23.71, "magnetic_order": "none", "formation_energy_with_spin_orbit_eV_per_atom": -0.885, "band_gap_with_spin_orbit_eV": 0.0, "states_at_fermi_level_with_spin_orbit_per_eV_per_atom": 0.36, "dimensions_of_bonding": 3, "is_polar": false, "nearest_neighbours_Å": {"Pt–Ga": 2.58, "Sr–Pt": 3.19}, "neighbours": {"Sr": "6 Pt (4 at 3.19 and 2 at 3.26 Å), 4 Ga (2 at 3.43 and 2 at 3.63 Å) and 5 Sr (1 at 3.68 and 4 at 3.76 Å)", "Pt": "2 Ga at 2.58 Å (113° apart), 2 Pt at 2.85 and 2.94 Å and 6 Sr (4 at 3.19 and 2 at 3.26 Å)", "Ga": "4 Pt at 2.58 Å and 8 Sr (4 at 3.43 and 4 at 3.63 Å) [icosahedron]"}, "lowest_mixture_of_other_formulas": [{"formula": "Sr3Pt3Ga2", "space_group": "Pnma", "share_of_atoms": 0.8, "formation_energy_eV_per_atom": -0.936, "structure_is_from": "Alexandria"}, {"formula": "SrPt", "space_group": "P6_3/mmc", "share_of_atoms": 0.2, "formation_energy_eV_per_atom": -0.902, "structure_is_by_analogy": true}], "energy_above_that_mixture_meV_per_atom": 15}, "notes_on_the_results": {"notes": ["The crystal lies 32 meV per atom above another structure of this formula, one built by analogy with a form of Sr₂Pt₂In, in space group C2/c. That structure has a formation energy of −0.946 eV per atom and 23.5 Å³ per atom, and is listed with 10 atoms in its primitive cell. On its own mesh of k-points, that structure's gap is zero in r²SCAN.", "No lower state came from starting with parallel spins."]}, "run_times": {"relaxation_and_ground_state": ["The learned potential PET-MAD, first guess at the structure, which DFT may not use (5 atoms): 13 s on 4 vCPUs (AMD EPYC).", "Our DFT code, r²SCAN single point, 5 runs (5 atoms): from 8 s (80 k-points, spin-polarised) to 14 s (784 k-points) on 4 vCPUs, summing to 55 s.", "Our DFT code, r²SCAN relaxation (5 atoms, 320 k-points, 6 steps): 22 s on 4 vCPUs (AMD EPYC).", "Our DFT code, r²SCAN relaxation (5 atoms, 784 k-points, 4 steps): 12 s on 16 vCPUs (AMD EPYC).", "Our DFT code, r²SCAN single point with band energies (5 atoms, 432 k-points, bands at 322 k-points): 21 s on 4 vCPUs (AMD EPYC).", "Our DFT code, r²SCAN single point with density of states (5 atoms, 135 k-points, 1,080-point k-mesh for the density of states): 26 s on 4 vCPUs (Intel Xeon).", "Our DFT code, r²SCAN+SOC single point with density of states (5 atoms, 135 k-points, 1,080-point k-mesh for the density of states): 11 s on 16 vCPUs (AMD EPYC).", "Together these used 15 vCPU-minutes."]}}